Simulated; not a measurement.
{"formula": "BaGaAsO", "space_group": "P6_3mc", "property": "Seebeck coefficient against doping and temperature", "of": {"carriers": "electrons"}, "method": {"name": "Boltzmann equation at a constant relaxation time, on HSE06's bands with spin–orbit coupling, as our own script fitted them to its levels and r²SCAN's", "program": "The DFT code and BoltzTraP2 26.3.1", "known_error": "In our only tests with gaps over 1 eV in r²SCAN, on three oxides and TiCoSb, whose gaps reach 2.2 eV, it fell short of all 14 measured coefficients, typically by a third. Our checks add no k-points between the lines that a note describes, so a value can occasionally be off by several times what they show, above all where many bands cross near an edge, as in a supercell."}, "notes": ["Each mass is that of one parabolic band with as many electrons and the same conductivity or Seebeck coefficient.", "While one sign of carrier conducts, the coefficient depends on how the relaxation time changes with energy, and not on its length. The second set of values has scattering in proportion to the density of states, which in doped crystals missed measurements by more, nearly always falling short, and sometimes had the wrong sign.", "The highest power factor is sought among the dopings of 10¹⁷ to 10²¹ per cm³ that give the coefficient the carriers' own sign, and leave the Fermi level within 0.5 eV of the gap.", "Doping only moves the Fermi level in the static crystal's bands, which is crude at 10²¹ per cm³. Phonon drag and polarons are left out, and whether the crystal can be so doped or so heated isn't calculated.", "The remaining notes are on the crystal's structure and ground state.", "The gap in r²SCAN is typically 20 to 30% too narrow, by our tests."], "caution": "Some of these results are doubtful; see the notes after them.", "values": {"net_doping_per_cm3": [1e+18, 1e+19, 1e+20, 1e+21], "seebeck_coefficient_microvolt_per_K": {"300 K": [-374, -190, -42, null], "600 K": [-455, -259, -80, null], "900 K": [-496, -298, -111, null]}, "seebeck_coefficient_with_scattering_by_density_of_states_microvolt_per_K": {"300 K": [-303, -141, -34, null], "600 K": [-414, -226, -66, null], "900 K": [-465, -271, -91, null]}, "seebeck_coefficient_by_axis_microvolt_per_K": {"a": {"300 K": [-374, -190, -42, null], "600 K": [-455, -260, -80, null], "900 K": [-496, -299, -111, null]}, "c": {"300 K": [null, null, null, null], "600 K": [null, null, null, null], "900 K": [null, null, null, null]}}, "conductivity_over_relaxation_time_1e18_per_ohm_m_s": {"300 K": [0.22, 2.1, 18, null], "600 K": [0.2, 2.0, 18, null], "900 K": [0.19, 1.9, 17, null]}, "conductivity_over_relaxation_time_by_axis_1e18_per_ohm_m_s": {"a": {"300 K": [0.32, 3.2, 28, null], "600 K": [0.3, 3.0, 27, null], "900 K": [0.28, 2.8, 25, null]}, "c": {"300 K": [null, null, null, null], "600 K": [null, null, null, null], "900 K": [null, null, null, null]}}, "undoped_seebeck_coefficient_microvolt_per_K": {"900 K": -639}, "undoped_seebeck_coefficient_with_scattering_by_density_of_states_microvolt_per_K": {"900 K": -867}, "undoped_seebeck_coefficient_by_axis_microvolt_per_K": {"a": {"900 K": -649}, "c": {"900 K": null}}, "undoped_conductivity_over_relaxation_time_1e18_per_ohm_m_s": {"900 K": 0.00029}, "undoped_conductivity_over_relaxation_time_by_axis_1e18_per_ohm_m_s": {"a": {"900 K": 0.00044}, "c": {"900 K": null}}, "undoped_carriers_of_each_sign_per_cm3": {"900 K": 1300000000000000.0}, "fermi_level_above_the_conduction_band_bottom_eV": {"300 K": [-0.04, 0.03, 0.2, null], "600 K": [-0.14, -0.01, 0.19, null], "900 K": [-0.26, -0.08, 0.18, null]}, "conductivity_mass_in_electron_masses": {"300 K": [0.13, 0.13, 0.15, null], "600 K": [0.14, 0.14, 0.16, null], "900 K": [0.15, 0.15, 0.17, null]}, "seebeck_mass_in_electron_masses": {"300 K": [0.39, 0.41, 0.3, null], "600 K": [0.37, 0.37, 0.3, null], "900 K": [0.34, 0.34, 0.29, null]}, "highest_power_factor_over_relaxation_time_1e10_W_per_m_K2_s": {"300 K": 8.1, "600 K": 17, "900 K": 24}, "doping_at_that_power_factor_per_cm3": {"300 K": 2e+19, "600 K": 3e+19, "900 K": 5e+19}, "seebeck_coefficient_at_that_power_factor_microvolt_per_K": {"300 K": -148, "600 K": -165, "900 K": -170}, "gap_of_these_bands_eV": 1.64}, "structure": {"cell": {"a": 4.153, "c": 12.34}, "sites": [["Ba", "2b", "1/3", "2/3", 0], ["Ga", "2a", 0, 0, 0.222], ["As", "2b", "1/3", "2/3", 0.2901], ["O", "2a", 0, 0, 0.0718]], "relaxed_in": "r²SCAN", "starting_structure": "a guess, made by putting other elements into another crystal's structure, and relaxing or resizing it with learned potentials"}, "ground_state": {"method": "r²SCAN", "program": "dft", "energy_above_hull_meV_per_atom": 0, "magnetic_order": "none"}, "notes_on_the_results": {"notes": ["The bands are r²SCAN's, corrected by a fit to HSE06's own levels at 39 k-points. Near the edges the fit misses a point that is left out of it by about 1 meV, on average.", "The bands have a gap of 1.64 eV, against a gap of 1.25 eV in r²SCAN with spin–orbit coupling.", "The sums count the calculated bands' states within 1.2 eV of the band edges, with BoltzTraP2's limit on the Fermi function's argument (fd._FD_XMAX) set to 60. For the second set, our script finds the mean squared velocity at each energy in bins of 0.005 meV, on up to eight randomly shifted k-meshes.", "BoltzTraP2 interpolated the bands from 116 k-points that symmetry leaves distinct, and misses further points near the edges by about 1 meV. The crystal's lattice planes lie up to 12.3 Å apart, so each k-point near a band edge was put on a line of 12 across the zone, at right angles to those planes. As a check, the sums were repeated with lines of half as many, and with a Fourier series that is smoother from one line to the next, each time with other random shifts. That changes the given tables of Seebeck coefficients and conductivities by 5% or less, with a coefficient's size taken as at least 86 μV/K and at most 500. Any that it changes by over 5%, or doesn't give, is null, as is an axis's coefficient wherever its conductivity is. So is any mass or power factor that rests on one, or itself changes by over 10%, or whose best doping isn't settled. The values along an axis are null wherever it conducts under 2% as well as the best, since the fit's errors of a few meV can exceed the bands' own dispersion along it.", "The undoped values hang on the gap, and the coefficient above all on the assumption that electrons and holes have the same relaxation time. At 900 K they hold only for a perfect crystal, since a real one's defects can outnumber so few carriers. At 300 and 600 K so few carriers cross the gap that they aren't given.", "A Seebeck coefficient is also null where the Fermi level would lie over 0.5 eV beyond the gap, which wasn't calculated.", "The values without an axis are for grains of all orientations side by side. It can conduct under 5% as well along c as it does at best, so the coefficient there is of little use."]}, "run_times": {"this_property": ["r²SCAN+SOC single point with band energies, 3 runs (8 atoms, 72 k-points): from 14 s (bands at 19 k-points) to 33 s (bands at 50 k-points) on 16 vCPUs (Intel Xeon), summing to 70 s.", "r²SCAN+SOC single point with band energies, 2 runs (8 atoms, 72 k-points): 33 s (bands at 8 k-points) and 43 s (bands at 10 k-points) on 4 vCPUs (Intel Xeon).", "Gaussian-process model of a hybrid's correction to the bands, 3 runs: 1 s each on 4 vCPUs (AMD EPYC), summing to 3 s.", "HSE06+SOC single point with band energies, 2 runs (8 atoms, 32 k-points, light settings): 6.0 min (bands at 18 k-points) and 6.2 min (bands at 13 k-points) on 16 vCPUs (Intel Xeon).", "r²SCAN+SOC single point with band energies (8 atoms, 72 k-points, bands at 47 k-points): 18 s on 16 vCPUs (Intel Xeon).", "BoltzTraP2, band interpolation and Boltzmann transport, 3 runs (8 atoms, 14 bands): from 12 s to 19 s (both of those: 116 irreducible k-points) on 4 vCPUs (AMD EPYC), summing to 47 s.", "Together these used 3.8 vCPU-hours."]}}